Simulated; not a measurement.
{"formula": "CsNiScBr6", "space_group": "P312", "property": "effective masses", "method": {"name": "r²SCAN+U+rVV10 without spin–orbit coupling or phonons, as the bare bands' conductivity masses, averaged over each edge's carriers at 300 K", "program": "The DFT code and BoltzTraP2 26.3.1"}, "notes": ["A carrier's mass is the harmonic mean over directions.", "The distance to the next band is the least at one k-point, among the states within 0.1 eV of the edge.", "A density-of-states mass is that of one band with both spins which would hold as many carriers.", "The moments are held in their order, which a real crystal may have lost at 300 K. Another order, even of nearly the same energy, can halve or double a heavy mass.", "Values are capped at 50 mₑ. A heavier mass is only rough, and the interpolation's noise can make it far too light.", "These masses can depend strongly on the U, and with the same U two codes differed by a quarter in one of our tests. Real carriers in such a crystal may hop as small polarons, which are left out.", "Coordinates of k are in the reciprocal axes of the conventional cell.", "The remaining notes are on the crystal's structure and ground state.", "In our tests on five chlorides and bromides, the gap in r²SCAN with a U was up to 1.5 eV too narrow.", "r²SCAN+U+rVV10 can choose the wrong magnetic order, or give one to a crystal that really has none."], "caution": "Some of these results are doubtful; see the notes after them.", "structure": {"cell": {"a": 6.691, "c": 8.179}, "sites": [["Cs", "1a", 0, 0, 0], ["Ni", "1d", "1/3", "2/3", 0.5], ["Sc", "1f", "2/3", "1/3", 0.5], ["Br", "6l", 0.0088, 0.3679, 0.6824]], "relaxed_in": "r²SCAN+U+rVV10 (U = 2.4 eV on Ni)", "starting_structure": "a calculated one from the Alexandria database"}, "values": {"electron_mass_mₑ": 23, "electron_masses_by_direction_mₑ": {"in the ab plane": 17, "along c": "over 50"}, "electron_density_of_states_mass_mₑ": 12, "effective_density_of_conduction_states_at_300_K_per_cm3": 1.1e+21, "conduction_bottom_at": "near k = (0.67, −0.33, 0.2)", "distance_to_the_next_conduction_band_of_its_spin_eV": 0.0, "distance_to_the_conduction_bottom_of_the_other_spin_eV": 0.58, "hole_mass_mₑ": 3.4, "hole_masses_by_direction_mₑ": {"in the ab plane": 2.4, "along c": 24}, "hole_density_of_states_mass_mₑ": 5.0, "effective_density_of_valence_states_at_300_K_per_cm3": 2.8e+20, "valence_top_at": "near k = (0, 0, 0.13)", "distance_to_the_next_valence_band_of_its_spin_eV": 0.0, "distance_to_the_valence_top_of_the_other_spin_eV": 0.15}, "ground_state": {"method": "r²SCAN+U+rVV10", "program": "dft", "energy_above_hull_meV_per_atom": 66, "magnetic_order": "ferromagnetic", "kind_of_order_is_decided_in_this_method": false}, "notes_on_the_results": {"notes": ["Electrons, whose edge lies at a point near k = (0.67, −0.33, 0.2): 17.3 mₑ in the ab plane and 62 along c, with a harmonic mean of 22.8. Their density-of-states mass, that of one band with both spins which would hold as many carriers as all their valleys do, is 12.2 mₑ. At the edge's own wavevector, the next band of its spin lies 0.07 eV higher. Among the states within 0.1 eV of the edge, that vertical distance falls to zero. The other spin's edge lies about 0.58 eV higher.", "The remaining notes are on the crystal's structure and ground state.", "The magnetic order is undecided, since the lowest states are too close to rank with confidence."], "on_the_method": {"known_error": "We have no test on magnets or on bands as narrow as its electrons' and holes', whose masses depend strongly on the functional and the U, and whose real carriers often hop as small polarons."}}, "run_times": {"this_property": ["r²SCAN+U+rVV10 single point with band energies, 6 runs (9 atoms, 150 k-points, spin-polarised): from 13 s (bands at 27 k-points) to 86 s (bands at 320 k-points) on 16 vCPUs (Intel Xeon), summing to 4.8 min.", "BoltzTraP2, band interpolation and Boltzmann transport (9 atoms, 10 bands, 395 irreducible k-points): 6 s on 4 vCPUs (AMD EPYC).", "Together these used 78 vCPU-minutes."]}}